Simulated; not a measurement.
{"formula": "InGe2NbO8", "space_group": "I-4m2", "property": "electronic permittivity and Born charges", "method": {"name": "HSE06 perturbation theory, with the ions held, on the structure from r²SCAN", "program": "dft", "known_error": "In our tests of HSE06 on 19 crystals without moments, the electronic permittivity was typically 2% from the measured one, and at worst 35% too low."}, "notes": ["The indices and the reflectance, at normal incidence, hold well below the gap and above the vibrations, and the polarisability is by Clausius and Mossotti's relation. A single permittivity is a mean over directions, and the single index and the reflectance follow from the mean electronic permittivity. The principal indices are listed lowest first, and the birefringence is their spread.", "Tensors have x along a and y in the plane of a and b, and a Born tensor is that of the atom at its site's listed position, with a row for each direction of the field. An element's sites are numbered in the structure's order.", "The structure's stability wasn't tested in HSE06.", "The remaining notes are on the crystal's structure and ground state.", "In a wide-gap oxide of Ti, V, Nb, Ta, Mo or W, the gap in r²SCAN is typically 0 to 15% below the measured edge of absorption, by our tests."], "structure": {"cell": {"a": 6.615, "c": 6.268}, "sites": [["In", "2a", 0, 0, 0], ["Ge", "2b", 0, 0, 0.5], ["Ge", "2c", 0, 0.5, 0.25], ["Nb", "2d", 0, 0.5, 0.75], ["O", "8i", 0.1987, 0, 0.3167], ["O", "8i", 0.3187, 0, 0.9527]], "relaxed_in": "r²SCAN", "starting_structure": "a calculated one from the Alexandria database"}, "values": {"electronic_permittivity": 4.26, "refractive_index": 2.06, "principal_refractive_indices": [2.025, 2.025, 2.142], "birefringence": 0.117, "reflectance_below_the_gap": 0.121, "electronic_polarisability_Å3_per_formula_unit": 17.1, "electronic_permittivity_tensor": [[4.1, 0, 0], [0, 4.1, 0], [0, 0, 4.59]], "born_charges_e": [{"site": "In", "mean": 3.74, "tensor": [[4.02, 0, 0], [0, 4.02, 0], [0, 0, 3.19]]}, {"site": "Ge1", "mean": 4.18, "tensor": [[4.16, 0, 0], [0, 4.16, 0], [0, 0, 4.21]]}, {"site": "Ge2", "mean": 3.34, "tensor": [[2.6, 0, 0], [0, 2.6, 0], [0, 0, 4.81]]}, {"site": "Nb", "mean": 6.35, "tensor": [[6.54, 0, 0], [0, 6.54, 0], [0, 0, 5.95]]}, {"site": "O1", "mean": -2.41, "tensor": [[-4.05, 0, 0.87], [0, -1.27, 0], [0.68, 0, -1.91]]}, {"site": "O2", "mean": -1.99, "tensor": [[-2.22, 0, 0.01], [0, -1.13, 0], [-0.21, 0, -2.63]]}]}, "ground_state": {"method": "r²SCAN", "program": "dft", "energy_above_hull_meV_per_atom": 97, "magnetic_order": "none"}, "run_times": {"this_property": ["HSE06 single point (12 atoms, 3×3×3 k-mesh): 8 s on 16 vCPUs (Intel Xeon).", "HSE06 DFPT permittivity and Born charges with their ground state (12 atoms, 3×3×3 k-mesh, further k-points of its own for the field's response): 54 s on 16 vCPUs (Intel Xeon).", "Together these used 17 vCPU-minutes."]}}